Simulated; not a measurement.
{"material": "amorphous Lu₀.₈Si₀.₂O₁.₆ on GaN", "family": "amorphous insulators on GaN and silicon carbide", "design": {"channel": "GaN", "host": "Lu", "guest": "Si", "share": 0.2, "nitrogen": 0}, "what": "one periodic stack of amorphous Lu₀.₈Si₀.₂O₁.₆ and GaN(0001), with two interfaces", "formula": "Ga120Lu32H18N120O73Si8", "method": "Quenched from the melt with the learned potential PET-MAD, and partly relaxed in r²SCAN with the channel's inner planes held. The barriers use this stack's line-up, HSE06 edges for the channel, and dielectric-dependent PBE0 edges for the vibrating glass. The channel is two mirrored halves, whose backs are capped with hydrogen and face each other across a gap.", "check_against_measurements": {"summary": "Barriers for holes were compared with 18 photoemission values from three groups, mostly of simple oxides on GaN. A change of insulator within one group's values was 0.63 eV off, against 1.03 eV for predicting no change, but among the metal oxides alone it was hardly better than predicting no change. Barriers for electrons failed the same check (1.6 eV off, no better than no change), and oxynitrides, the interface's own dipole and the other properties are unchecked.", "properties": {"barrier for holes": {"bar": "missed, with an error in a change of 0.63 eV, where 0.5 was allowed and predicting no change gives 1.03", "least_change_taken_as_resolved": "0.65 eV"}}, "failed": {"barrier for electrons": "an error in a change of 1.63 eV, against a bar of 0.50 and 1.60 for predicting no change"}}, "known_limit": "Against 12 measured cases on GaN and SiC, ten of this method's conduction edges were within about 0.8 eV, as often high as low. MgO's was about 3 eV too low, and that of an oxide of Al and Ti 1.5 eV too high. So a change in the barrier for electrons between insulators was no better than predicting none.", "caveats": ["By our own rule, a cell is partly crystallised if its cations' strongest Bragg peak is over half a perfect crystal's. Glassy ones have 0.15 to 0.4 of it, and some lie between.", "The hybrid's gaps of these glasses can miss those of real films by about 2 eV either way. Silica's is 9.9 eV against a measured 8.9 (Afanas'ev and Stesmans, 2000), and MgO's barriers on GaN are 2.3 eV for holes and 0.1 for electrons, against a measured 1.2 and 2.8 (Supardan and colleagues, 2019)."], "quench_ps": 14.1, "partly_crystallised": false, "strongest_bragg_peak_of_the_cations": 0.45, "barriers_ev": {"electrons": 1.973, "holes": 0.964}, "r2scan_gap_at_one_k_point_ev": 2.319, "largest_force_left_ev_angstrom": 0.05, "structure_from_learned_potential": {"lattice_angstrom": [[9.567, 5.524, 0.0], [-9.567, 5.524, 0.0], [0.0, 0.0, 44.762]], "sites_fractional": [["Ga", 0.0003, 0.5012, 0.6254], ["Ga", 0.1587, 0.8256, 0.6255], ["Ga", 0.0084, 0.0032, 0.6286], ["Ga", 0.1705, 0.3323, 0.6285], ["Ga", 0.3385, 0.6673, 0.6284], ["Ga", 0.3378, 0.1711, 0.6272], ["Ga", 0.5001, 0.4976, 0.6228], ["Ga", 0.6704, 0.8343, 0.6258], ["Ga", 0.502, 0.9975, 0.6256], ["Ga", 0.6685, 0.3295, 0.6241], ["Ga", 0.8314, 0.6655, 0.6248], ["Ga", 0.8365, 0.1662, 0.6267], ["N", 0.1706, 0.6656, 0.6126], ["N", 0.3292, 0.9981, 0.6145], ["N", 0.1725, 0.1686, 0.6128], ["N", 0.3332, 0.4997, 0.6126], ["N", 0.5021, 0.8313, 0.6121], ["N", 0.5013, 0.3298, 0.6108], ["N", 0.6668, 0.6658, 0.6112], ["N", 0.8401, 0.0015, 0.6127], ["N", 0.6694, 0.1638, 0.6115], ["N", 0.8334, 0.4988, 0.6115], ["N", 0.9981, 0.8334, 0.612], ["N", 0.0035, 0.3352, 0.6133], ["Ga", 0.1678, 0.6665, 0.5687], ["Ga", 0.3326, 0.0002, 0.5692], ["Ga", 0.1673, 0.1669, 0.5691], ["Ga", 0.3322, 0.4999, 0.5689], ["Ga", 0.5001, 0.8324, 0.5687], ["Ga", 0.4996, 0.3321, 0.5677], ["Ga", 0.6671, 0.6671, 0.5679], ["Ga", 0.8348, 0.0004, 0.5691], ["Ga", 0.6675, 0.166, 0.5682], ["Ga", 0.8335, 0.4999, 0.568], ["Ga", 0.9998, 0.8343, 0.5685], ["Ga", 0.0006, 0.3333, 0.5692], ["N", 0.0, 0.5, 0.5545], ["N", 0.1667, 0.8333, 0.5545], ["N", 0.0, 0.0, 0.5545], ["N", 0.1667, 0.3333, 0.5545], ["N", 0.3333, 0.6667, 0.5545], ["N", 0.3333, 0.1667, 0.5545], ["N", 0.5, 0.5, 0.5545], ["N", 0.6667, 0.8333, 0.5545], ["N", 0.5, 0.0, 0.5545], ["N", 0.6667, 0.3333, 0.5545], ["N", 0.8333, 0.6667, 0.5545], ["N", 0.8333, 0.1667, 0.5545], ["Ga", 0.0, 0.5, 0.5108], ["Ga", 0.1667, 0.8333, 0.5108], ["Ga", 0.0, 0.0, 0.5108], ["Ga", 0.1667, 0.3333, 0.5108], ["Ga", 0.3333, 0.6667, 0.5108], ["Ga", 0.3333, 0.1667, 0.5108], ["Ga", 0.5, 0.5, 0.5108], ["Ga", 0.6667, 0.8333, 0.5108], ["Ga", 0.5, 0.0, 0.5108], ["Ga", 0.6667, 0.3333, 0.5108], ["Ga", 0.8333, 0.6667, 0.5108], ["Ga", 0.8333, 0.1667, 0.5108], ["N", 0.1667, 0.6667, 0.4965], ["N", 0.3333, 1.0, 0.4965], ["N", 0.1667, 0.1667, 0.4965], ["N", 0.3333, 0.5, 0.4965], ["N", 0.5, 0.8333, 0.4965], ["N", 0.5, 0.3333, 0.4965], ["N", 0.6667, 0.6667, 0.4965], ["N", 0.8333, 1.0, 0.4965], ["N", 0.6667, 0.1667, 0.4965], ["N", 0.8333, 0.5, 0.4965], ["N", 0.0, 0.8333, 0.4965], ["N", 1.0, 0.3333, 0.4965], ["Ga", 0.1667, 0.6667, 0.4527], ["Ga", 0.3333, 1.0, 0.4527], ["Ga", 0.1667, 0.1667, 0.4527], ["Ga", 0.3333, 0.5, 0.4527], ["Ga", 0.5, 0.8333, 0.4527], ["Ga", 0.5, 0.3333, 0.4527], ["Ga", 0.6667, 0.6667, 0.4527], ["Ga", 0.8333, 1.0, 0.4527], ["Ga", 0.6667, 0.1667, 0.4527], ["Ga", 0.8333, 0.5, 0.4527], ["Ga", 0.0, 0.8333, 0.4527], ["Ga", 1.0, 0.3333, 0.4527], ["N", 0.0, 0.5, 0.4384], ["N", 0.1667, 0.8333, 0.4384], ["N", 0.0, 0.0, 0.4384], ["N", 0.1667, 0.3333, 0.4384], ["N", 0.3333, 0.6667, 0.4384], ["N", 0.3333, 0.1667, 0.4384], ["N", 0.5, 0.5, 0.4384], ["N", 0.6667, 0.8333, 0.4384], ["N", 0.5, 0.0, 0.4384], ["N", 0.6667, 0.3333, 0.4384], ["N", 0.8333, 0.6667, 0.4384], ["N", 0.8333, 0.1667, 0.4384], ["Ga", 0.0, 0.5, 0.3947], ["Ga", 0.1667, 0.8333, 0.3947], ["Ga", 0.0, 0.0, 0.3947], ["Ga", 0.1667, 0.3333, 0.3947], ["Ga", 0.3333, 0.6667, 0.3947], ["Ga", 0.3333, 0.1667, 0.3947], ["Ga", 0.5, 0.5, 0.3947], ["Ga", 0.6667, 0.8333, 0.3947], ["Ga", 0.5, 0.0, 0.3947], ["Ga", 0.6667, 0.3333, 0.3947], ["Ga", 0.8333, 0.6667, 0.3947], ["Ga", 0.8333, 0.1667, 0.3947], ["N", 0.1667, 0.6667, 0.3804], ["N", 0.3333, 1.0, 0.3804], ["N", 0.1667, 0.1667, 0.3804], ["N", 0.3333, 0.5, 0.3804], ["N", 0.5, 0.8333, 0.3804], ["N", 0.5, 0.3333, 0.3804], ["N", 0.6667, 0.6667, 0.3804], ["N", 0.8333, 1.0, 0.3804], ["N", 0.6667, 0.1667, 0.3804], ["N", 0.8333, 0.5, 0.3804], ["N", 0.0, 0.8333, 0.3804], ["N", 1.0, 0.3333, 0.3804], ["H", 0.3333, 1.0, 0.3576], ["H", 0.1667, 0.1667, 0.3576], ["H", 0.3333, 0.5, 0.3576], ["H", 0.5, 0.8333, 0.3576], ["H", 0.6667, 0.6667, 0.3576], ["H", 0.6667, 0.1667, 0.3576], ["H", 0.8333, 0.5, 0.3576], ["H", 0.0, 0.8333, 0.3576], ["H", 1.0, 0.3333, 0.3576], ["Ga", 0.9978, 0.4991, 0.0005], ["Ga", 0.1654, 0.8346, 0.0006], ["Ga", 0.9982, 0.0011, 0.9988], ["Ga", 0.1743, 0.3322, 0.0002], ["Ga", 0.3284, 0.6658, 0.9997], ["Ga", 0.3267, 0.1567, 0.0029], ["Ga", 0.4993, 0.5057, 0.0009], ["Ga", 0.6661, 0.8332, 0.9991], ["Ga", 0.4936, 0.9994, 0.0007], ["Ga", 0.6579, 0.3393, 0.0002], ["Ga", 0.8307, 0.6691, 0.9982], ["Ga", 0.8336, 0.17, 0.001], ["N", 0.163, 0.6675, 0.0145], ["N", 0.33, 0.9947, 0.0165], ["N", 0.1627, 0.1624, 0.0151], ["N", 0.3323, 0.5032, 0.0148], ["N", 0.4993, 0.8342, 0.0133], ["N", 0.4896, 0.3324, 0.0151], ["N", 0.6669, 0.6694, 0.0146], ["N", 0.831, 0.0009, 0.0137], ["N", 0.6637, 0.1697, 0.013], ["N", 0.8304, 0.5017, 0.0134], ["N", 0.9983, 0.8343, 0.0136], ["N", 0.0035, 0.3335, 0.014], ["Ga", 0.1666, 0.667, 0.058], ["Ga", 0.3329, 0.9989, 0.0593], ["Ga", 0.1656, 0.1659, 0.0584], ["Ga", 0.3333, 0.5005, 0.0582], ["Ga", 0.5002, 0.8332, 0.0575], ["Ga", 0.4987, 0.3335, 0.0585], ["Ga", 0.6672, 0.6673, 0.058], ["Ga", 0.8332, 0.9997, 0.0577], ["Ga", 0.6663, 0.1672, 0.0577], ["Ga", 0.8332, 0.5008, 0.0575], ["Ga", 0.9997, 0.8335, 0.0575], ["Ga", 0.001, 0.3336, 0.0579], ["N", 0.0, 0.5, 0.0723], ["N", 0.1667, 0.8333, 0.0723], ["N", 0.0, 0.0, 0.0723], ["N", 0.1667, 0.3333, 0.0723], ["N", 0.3333, 0.6667, 0.0723], ["N", 0.3333, 0.1667, 0.0723], ["N", 0.5, 0.5, 0.0723], ["N", 0.6667, 0.8333, 0.0723], ["N", 0.5, 0.0, 0.0723], ["N", 0.6667, 0.3333, 0.0723], ["N", 0.8333, 0.6667, 0.0723], ["N", 0.8333, 0.1667, 0.0723], ["Ga", 0.0, 0.5, 0.116], ["Ga", 0.1667, 0.8333, 0.116], ["Ga", 0.0, 0.0, 0.116], ["Ga", 0.1667, 0.3333, 0.116], ["Ga", 0.3333, 0.6667, 0.116], ["Ga", 0.3333, 0.1667, 0.116], ["Ga", 0.5, 0.5, 0.116], ["Ga", 0.6667, 0.8333, 0.116], ["Ga", 0.5, 0.0, 0.116], ["Ga", 0.6667, 0.3333, 0.116], ["Ga", 0.8333, 0.6667, 0.116], ["Ga", 0.8333, 0.1667, 0.116], ["N", 0.1667, 0.6667, 0.1303], ["N", 0.3333, 1.0, 0.1303], ["N", 0.1667, 0.1667, 0.1303], ["N", 0.3333, 0.5, 0.1303], ["N", 0.5, 0.8333, 0.1303], ["N", 0.5, 0.3333, 0.1303], ["N", 0.6667, 0.6667, 0.1303], ["N", 0.8333, 1.0, 0.1303], ["N", 0.6667, 0.1667, 0.1303], ["N", 0.8333, 0.5, 0.1303], ["N", 0.0, 0.8333, 0.1303], ["N", 1.0, 0.3333, 0.1303], ["Ga", 0.1667, 0.6667, 0.1741], ["Ga", 0.3333, 1.0, 0.1741], ["Ga", 0.1667, 0.1667, 0.1741], ["Ga", 0.3333, 0.5, 0.1741], ["Ga", 0.5, 0.8333, 0.1741], ["Ga", 0.5, 0.3333, 0.1741], ["Ga", 0.6667, 0.6667, 0.1741], ["Ga", 0.8333, 1.0, 0.1741], ["Ga", 0.6667, 0.1667, 0.1741], ["Ga", 0.8333, 0.5, 0.1741], ["Ga", 0.0, 0.8333, 0.1741], ["Ga", 1.0, 0.3333, 0.1741], ["N", 0.0, 0.5, 0.1884], ["N", 0.1667, 0.8333, 0.1884], ["N", 0.0, 0.0, 0.1884], ["N", 0.1667, 0.3333, 0.1884], ["N", 0.3333, 0.6667, 0.1884], ["N", 0.3333, 0.1667, 0.1884], ["N", 0.5, 0.5, 0.1884], ["N", 0.6667, 0.8333, 0.1884], ["N", 0.5, 0.0, 0.1884], ["N", 0.6667, 0.3333, 0.1884], ["N", 0.8333, 0.6667, 0.1884], ["N", 0.8333, 0.1667, 0.1884], ["Ga", 0.0, 0.5, 0.2321], ["Ga", 0.1667, 0.8333, 0.2321], ["Ga", 0.0, 0.0, 0.2321], ["Ga", 0.1667, 0.3333, 0.2321], ["Ga", 0.3333, 0.6667, 0.2321], ["Ga", 0.3333, 0.1667, 0.2321], ["Ga", 0.5, 0.5, 0.2321], ["Ga", 0.6667, 0.8333, 0.2321], ["Ga", 0.5, 0.0, 0.2321], ["Ga", 0.6667, 0.3333, 0.2321], ["Ga", 0.8333, 0.6667, 0.2321], ["Ga", 0.8333, 0.1667, 0.2321], ["N", 0.1667, 0.6667, 0.2464], ["N", 0.3333, 1.0, 0.2464], ["N", 0.1667, 0.1667, 0.2464], ["N", 0.3333, 0.5, 0.2464], ["N", 0.5, 0.8333, 0.2464], ["N", 0.5, 0.3333, 0.2464], ["N", 0.6667, 0.6667, 0.2464], ["N", 0.8333, 1.0, 0.2464], ["N", 0.6667, 0.1667, 0.2464], ["N", 0.8333, 0.5, 0.2464], ["N", 0.0, 0.8333, 0.2464], ["N", 1.0, 0.3333, 0.2464], ["H", 0.3333, 1.0, 0.2692], ["H", 0.1667, 0.1667, 0.2692], ["H", 0.3333, 0.5, 0.2692], ["H", 0.5, 0.8333, 0.2692], ["H", 0.6667, 0.6667, 0.2692], ["H", 0.6667, 0.1667, 0.2692], ["H", 0.8333, 0.5, 0.2692], ["H", 0.0, 0.8333, 0.2692], ["H", 1.0, 0.3333, 0.2692], ["O", 0.1525, 0.5061, 0.9033], ["O", 0.3101, 0.1172, 0.9619], ["Lu", 0.8332, 0.0153, 0.9322], ["Lu", 0.1923, 0.178, 0.7046], ["O", 0.2104, 0.552, 0.7785], ["O", 0.6302, 0.3925, 0.8278], ["Lu", 0.1615, 0.0002, 0.8159], ["Si", 0.428, 0.2915, 0.7684], ["Lu", 0.2136, 0.725, 0.8127], ["Lu", 0.6502, 0.1383, 0.6961], ["Lu", 0.7142, 0.1053, 0.8712], ["O", 0.9587, 0.6391, 0.9103], ["Lu", 0.3714, 0.5276, 0.7583], ["O", 0.6105, 0.4416, 0.7098], ["O", 0.3204, 0.7942, 0.7176], ["O", 0.7978, 0.7389, 0.8413], ["O", 0.4689, 0.0051, 0.9589], ["O", 0.3075, 0.1509, 0.8522], ["O", 0.8292, 0.6944, 0.9576], ["O", 0.7494, 0.9473, 0.8506], ["O", 0.498, 0.5257, 0.8481], ["Lu", 0.4877, 0.8278, 0.9327], ["O", 0.3742, 0.2095, 0.6726], ["O", 0.8294, 0.3143, 0.7193], ["Lu", 0.5372, 0.8617, 0.8201], ["Lu", 0.3548, 0.5505, 0.8727], ["Lu", 0.9091, 0.0902, 0.8138], ["O", 0.4575, 0.1463, 0.9144], ["O", 0.167, 0.3418, 0.8543], ["O", 0.5102, 0.6892, 0.9043], ["O", 0.3538, 0.6689, 0.669], ["O", 0.732, 0.0353, 0.7871], ["O", 0.2029, 0.3222, 0.9593], ["Lu", 0.975, 0.8118, 0.7518], ["Lu", 0.0023, 0.845, 0.931], ["Lu", 0.3104, 0.9495, 0.6912], ["O", 0.5199, 0.4808, 0.6634], ["O", 0.4931, 0.996, 0.6657], ["O", 0.813, 0.341, 0.9038], ["Lu", 0.6543, 0.6588, 0.6942], ["Si", 0.5322, 0.3535, 0.6798], ["Lu", 0.1607, 0.1802, 0.8805], ["O", 0.1976, 0.0073, 0.9109], ["O", 0.6177, 0.3395, 0.9604], ["O", 0.7183, 0.0193, 0.7246], ["O", 0.1762, 0.8526, 0.9577], ["O", 0.8391, 0.1683, 0.668], ["O", 0.4701, 0.0866, 0.7213], ["Si", 0.8321, 0.4993, 0.8943], ["Si", 0.0629, 0.4303, 0.7904], ["O", 0.926, 0.9502, 0.7804], ["O", 0.8466, 0.2394, 0.8372], ["Lu", 0.8565, 0.9992, 0.6914], ["O", 0.8394, 0.6547, 0.6665], ["O", 0.8402, 0.1839, 0.9588], ["O", 0.1897, 0.8621, 0.8424], ["O", 0.1661, 0.3205, 0.669], ["Si", 0.976, 0.6533, 0.6812], ["Si", 0.3454, 0.67, 0.7051], ["O", 0.5813, 0.3074, 0.7642], ["Lu", 0.4032, 0.3153, 0.9413], ["O", 0.9139, 0.4052, 0.7746], ["O", 0.8864, 0.5037, 0.8604], ["O", 0.0386, 0.2732, 0.787], ["Si", 0.8458, 0.8741, 0.8606], ["Lu", 0.864, 0.1954, 0.7519], ["Lu", 0.3409, 0.973, 0.7582], ["O", 0.9521, 0.644, 0.7168], ["O", 0.9883, 0.5186, 0.6677], ["O", 0.1378, 0.842, 0.7824], ["Lu", 0.5012, 0.3552, 0.8646], ["Si", 0.3237, 0.0047, 0.9371], ["O", 0.3239, 0.1354, 0.783], ["O", 0.6656, 0.8364, 0.9568], ["O", 0.9859, 0.999, 0.9574], ["O", 0.8094, 0.8187, 0.7226], ["Lu", 0.6558, 0.2, 0.9378], ["O", 0.2252, 0.5166, 0.7176], ["O", 0.3439, 0.3124, 0.739], ["O", 0.6954, 0.8282, 0.666], ["O", 0.8517, 0.864, 0.8978], ["O", 0.1746, 0.9796, 0.7238], ["O", 0.3196, 0.6779, 0.9591], ["O", 0.0529, 0.4972, 0.8223], ["O", 0.4012, 0.8715, 0.7898], ["Lu", 0.0472, 0.3424, 0.938], ["O", 0.4907, 0.6783, 0.721], ["O", 0.0096, 0.1889, 0.7202], ["O", 0.0382, 0.0217, 0.6693], ["O", 0.9695, 0.1902, 0.9002], ["O", 0.0028, 0.0057, 0.8485], ["Lu", 0.0147, 0.3889, 0.8672], ["O", 0.6562, 0.0224, 0.9137], ["Lu", 0.1521, 0.6623, 0.9318], ["Lu", 0.342, 0.9899, 0.8731], ["Lu", 0.0332, 0.3696, 0.6935], ["O", 0.1191, 0.7888, 0.6673], ["O", 0.6418, 0.3107, 0.6655], ["Lu", 0.8132, 0.4036, 0.8187], ["O", 0.3563, 0.7049, 0.8425], ["O", 0.0145, 0.4945, 0.9598], ["O", 0.5067, 0.5176, 0.9597], ["O", 0.3513, 0.3529, 0.8985], ["O", 0.5267, 0.0184, 0.8507], ["O", 0.5597, 0.7117, 0.7869], ["O", 0.3251, 0.8708, 0.9139], ["Lu", 0.6532, 0.6447, 0.9283], ["Lu", 0.7681, 0.4542, 0.7425], ["O", 0.6792, 0.4891, 0.8985], ["Lu", 0.7056, 0.8672, 0.758], ["Lu", 0.6404, 0.5842, 0.8108], ["O", 0.4454, 0.4257, 0.7873], ["O", 0.8042, 0.6157, 0.7741]]}, "structure_after_r2scan": {"lattice_angstrom": [[9.567, 5.524, 0.0], [-9.567, 5.524, 0.0], [0.0, 0.0, 44.762]], "sites_fractional": [["Ga", 0.0002, 0.5, 0.6255], ["Ga", 0.1586, 0.8248, 0.6264], ["Ga", 0.0083, 0.0026, 0.6287], ["Ga", 0.1704, 0.3316, 0.6283], ["Ga", 0.337, 0.6652, 0.6274], ["Ga", 0.3386, 0.1707, 0.6279], ["Ga", 0.5011, 0.4972, 0.6233], ["Ga", 0.6705, 0.8329, 0.6266], ["Ga", 0.5012, 0.996, 0.626], ["Ga", 0.6689, 0.3282, 0.6247], ["Ga", 0.8312, 0.6644, 0.6253], ["Ga", 0.8361, 0.164, 0.6272], ["N", 0.1693, 0.665, 0.6124], ["N", 0.3288, 0.997, 0.6145], ["N", 0.1732, 0.1678, 0.6128], ["N", 0.3341, 0.498, 0.6123], ["N", 0.5025, 0.8304, 0.6122], ["N", 0.5022, 0.329, 0.6111], ["N", 0.6675, 0.6655, 0.6114], ["N", 0.8396, 0.0, 0.6128], ["N", 0.6693, 0.1627, 0.6118], ["N", 0.8332, 0.4978, 0.6117], ["N", 0.9982, 0.8321, 0.6123], ["N", 0.0025, 0.3338, 0.6133], ["Ga", 0.1675, 0.6666, 0.5688], ["Ga", 0.3324, 0.0001, 0.5696], ["Ga", 0.1675, 0.1669, 0.5693], ["Ga", 0.3325, 0.4995, 0.5689], ["Ga", 0.5005, 0.8326, 0.5689], ["Ga", 0.4997, 0.332, 0.568], ["Ga", 0.6672, 0.6673, 0.5682], ["Ga", 0.8346, 0.0001, 0.5693], ["Ga", 0.6675, 0.166, 0.5686], ["Ga", 0.8333, 0.4998, 0.5683], ["Ga", 0.9998, 0.8341, 0.5689], ["Ga", 0.0005, 0.3331, 0.5693], ["N", 0.0, 0.5, 0.5545], ["N", 0.1667, 0.8333, 0.5545], ["N", 0.0, 0.0, 0.5545], ["N", 0.1667, 0.3333, 0.5545], ["N", 0.3333, 0.6667, 0.5545], ["N", 0.3333, 0.1667, 0.5545], ["N", 0.5, 0.5, 0.5545], ["N", 0.6667, 0.8333, 0.5545], ["N", 0.5, 0.0, 0.5545], ["N", 0.6667, 0.3333, 0.5545], ["N", 0.8333, 0.6667, 0.5545], ["N", 0.8333, 0.1667, 0.5545], ["Ga", 0.0, 0.5, 0.5108], ["Ga", 0.1667, 0.8333, 0.5108], ["Ga", 0.0, 0.0, 0.5108], ["Ga", 0.1667, 0.3333, 0.5108], ["Ga", 0.3333, 0.6667, 0.5108], ["Ga", 0.3333, 0.1667, 0.5108], ["Ga", 0.5, 0.5, 0.5108], ["Ga", 0.6667, 0.8333, 0.5108], ["Ga", 0.5, 0.0, 0.5108], ["Ga", 0.6667, 0.3333, 0.5108], ["Ga", 0.8333, 0.6667, 0.5108], ["Ga", 0.8333, 0.1667, 0.5108], ["N", 0.1667, 0.6667, 0.4965], ["N", 0.3333, 1.0, 0.4965], ["N", 0.1667, 0.1667, 0.4965], ["N", 0.3333, 0.5, 0.4965], ["N", 0.5, 0.8333, 0.4965], ["N", 0.5, 0.3333, 0.4965], ["N", 0.6667, 0.6667, 0.4965], ["N", 0.8333, 1.0, 0.4965], ["N", 0.6667, 0.1667, 0.4965], ["N", 0.8333, 0.5, 0.4965], ["N", 0.0, 0.8333, 0.4965], ["N", 1.0, 0.3333, 0.4965], ["Ga", 0.1667, 0.6667, 0.4527], ["Ga", 0.3333, 1.0, 0.4527], ["Ga", 0.1667, 0.1667, 0.4527], ["Ga", 0.3333, 0.5, 0.4527], ["Ga", 0.5, 0.8333, 0.4527], ["Ga", 0.5, 0.3333, 0.4527], ["Ga", 0.6667, 0.6667, 0.4527], ["Ga", 0.8333, 1.0, 0.4527], ["Ga", 0.6667, 0.1667, 0.4527], ["Ga", 0.8333, 0.5, 0.4527], ["Ga", 0.0, 0.8333, 0.4527], ["Ga", 1.0, 0.3333, 0.4527], ["N", 0.0, 0.5, 0.4384], ["N", 0.1667, 0.8333, 0.4384], ["N", 0.0, 0.0, 0.4384], ["N", 0.1667, 0.3333, 0.4384], ["N", 0.3333, 0.6667, 0.4384], ["N", 0.3333, 0.1667, 0.4384], ["N", 0.5, 0.5, 0.4384], ["N", 0.6667, 0.8333, 0.4384], ["N", 0.5, 0.0, 0.4384], ["N", 0.6667, 0.3333, 0.4384], ["N", 0.8333, 0.6667, 0.4384], ["N", 0.8333, 0.1667, 0.4384], ["Ga", 0.0, 0.5, 0.3947], ["Ga", 0.1667, 0.8333, 0.3947], ["Ga", 0.0, 0.0, 0.3947], ["Ga", 0.1667, 0.3333, 0.3947], ["Ga", 0.3333, 0.6667, 0.3947], ["Ga", 0.3333, 0.1667, 0.3947], ["Ga", 0.5, 0.5, 0.3947], ["Ga", 0.6667, 0.8333, 0.3947], ["Ga", 0.5, 0.0, 0.3947], ["Ga", 0.6667, 0.3333, 0.3947], ["Ga", 0.8333, 0.6667, 0.3947], ["Ga", 0.8333, 0.1667, 0.3947], ["N", 0.1667, 0.6667, 0.3804], ["N", 0.3333, 1.0, 0.3804], ["N", 0.1667, 0.1667, 0.3804], ["N", 0.3333, 0.5, 0.3804], ["N", 0.5, 0.8333, 0.3804], ["N", 0.5, 0.3333, 0.3804], ["N", 0.6667, 0.6667, 0.3804], ["N", 0.8333, 1.0, 0.3804], ["N", 0.6667, 0.1667, 0.3804], ["N", 0.8333, 0.5, 0.3804], ["N", 0.0, 0.8333, 0.3804], ["N", 1.0, 0.3333, 0.3804], ["H", 0.3333, 1.0, 0.3576], ["H", 0.1667, 0.1667, 0.3576], ["H", 0.3333, 0.5, 0.3576], ["H", 0.5, 0.8333, 0.3576], ["H", 0.6667, 0.6667, 0.3576], ["H", 0.6667, 0.1667, 0.3576], ["H", 0.8333, 0.5, 0.3576], ["H", 0.0, 0.8333, 0.3576], ["H", 1.0, 0.3333, 0.3576], ["Ga", 0.9997, 0.5004, 0.0004], ["Ga", 0.166, 0.836, 0.0004], ["Ga", 0.9979, 0.0021, 0.9992], ["Ga", 0.1757, 0.3336, 0.0013], ["Ga", 0.33, 0.6684, 0.9993], ["Ga", 0.3275, 0.1581, 0.0026], ["Ga", 0.5002, 0.5073, 0.0008], ["Ga", 0.6663, 0.8351, 0.999], ["Ga", 0.4944, 0.0014, 0.0003], ["Ga", 0.6585, 0.3411, 0.0004], ["Ga", 0.8314, 0.6708, 0.9988], ["Ga", 0.8348, 0.1721, 0.0008], ["N", 0.1643, 0.6692, 0.0145], ["N", 0.3309, 0.9963, 0.0163], ["N", 0.1637, 0.1629, 0.0154], ["N", 0.334, 0.506, 0.0149], ["N", 0.4999, 0.8365, 0.0134], ["N", 0.4898, 0.334, 0.0152], ["N", 0.6672, 0.6711, 0.0147], ["N", 0.8311, 0.0026, 0.0139], ["N", 0.6644, 0.1712, 0.0131], ["N", 0.8321, 0.503, 0.0135], ["N", 0.9995, 0.836, 0.0139], ["N", 0.005, 0.3349, 0.0143], ["Ga", 0.1667, 0.6673, 0.0578], ["Ga", 0.3329, 0.999, 0.059], ["Ga", 0.1657, 0.1658, 0.0584], ["Ga", 0.3337, 0.5012, 0.0581], ["Ga", 0.5002, 0.8336, 0.0573], ["Ga", 0.4985, 0.3337, 0.0584], ["Ga", 0.6671, 0.6676, 0.0579], ["Ga", 0.833, 0.9999, 0.0576], ["Ga", 0.6662, 0.1672, 0.0575], ["Ga", 0.8335, 0.5011, 0.0574], ["Ga", 0.9999, 0.8337, 0.0575], ["Ga", 0.0011, 0.3337, 0.0579], ["N", 0.0, 0.5, 0.0723], ["N", 0.1667, 0.8333, 0.0723], ["N", 0.0, 0.0, 0.0723], ["N", 0.1667, 0.3333, 0.0723], ["N", 0.3333, 0.6667, 0.0723], ["N", 0.3333, 0.1667, 0.0723], ["N", 0.5, 0.5, 0.0723], ["N", 0.6667, 0.8333, 0.0723], ["N", 0.5, 0.0, 0.0723], ["N", 0.6667, 0.3333, 0.0723], ["N", 0.8333, 0.6667, 0.0723], ["N", 0.8333, 0.1667, 0.0723], ["Ga", 0.0, 0.5, 0.116], ["Ga", 0.1667, 0.8333, 0.116], ["Ga", 0.0, 0.0, 0.116], ["Ga", 0.1667, 0.3333, 0.116], ["Ga", 0.3333, 0.6667, 0.116], ["Ga", 0.3333, 0.1667, 0.116], ["Ga", 0.5, 0.5, 0.116], ["Ga", 0.6667, 0.8333, 0.116], ["Ga", 0.5, 0.0, 0.116], ["Ga", 0.6667, 0.3333, 0.116], ["Ga", 0.8333, 0.6667, 0.116], ["Ga", 0.8333, 0.1667, 0.116], ["N", 0.1667, 0.6667, 0.1303], ["N", 0.3333, 1.0, 0.1303], ["N", 0.1667, 0.1667, 0.1303], ["N", 0.3333, 0.5, 0.1303], ["N", 0.5, 0.8333, 0.1303], ["N", 0.5, 0.3333, 0.1303], ["N", 0.6667, 0.6667, 0.1303], ["N", 0.8333, 1.0, 0.1303], ["N", 0.6667, 0.1667, 0.1303], ["N", 0.8333, 0.5, 0.1303], ["N", 0.0, 0.8333, 0.1303], ["N", 1.0, 0.3333, 0.1303], ["Ga", 0.1667, 0.6667, 0.1741], ["Ga", 0.3333, 1.0, 0.1741], ["Ga", 0.1667, 0.1667, 0.1741], ["Ga", 0.3333, 0.5, 0.1741], ["Ga", 0.5, 0.8333, 0.1741], ["Ga", 0.5, 0.3333, 0.1741], ["Ga", 0.6667, 0.6667, 0.1741], ["Ga", 0.8333, 1.0, 0.1741], ["Ga", 0.6667, 0.1667, 0.1741], ["Ga", 0.8333, 0.5, 0.1741], ["Ga", 0.0, 0.8333, 0.1741], ["Ga", 1.0, 0.3333, 0.1741], ["N", 0.0, 0.5, 0.1884], ["N", 0.1667, 0.8333, 0.1884], ["N", 0.0, 0.0, 0.1884], ["N", 0.1667, 0.3333, 0.1884], ["N", 0.3333, 0.6667, 0.1884], ["N", 0.3333, 0.1667, 0.1884], ["N", 0.5, 0.5, 0.1884], ["N", 0.6667, 0.8333, 0.1884], ["N", 0.5, 0.0, 0.1884], ["N", 0.6667, 0.3333, 0.1884], ["N", 0.8333, 0.6667, 0.1884], ["N", 0.8333, 0.1667, 0.1884], ["Ga", 0.0, 0.5, 0.2321], ["Ga", 0.1667, 0.8333, 0.2321], ["Ga", 0.0, 0.0, 0.2321], ["Ga", 0.1667, 0.3333, 0.2321], ["Ga", 0.3333, 0.6667, 0.2321], ["Ga", 0.3333, 0.1667, 0.2321], ["Ga", 0.5, 0.5, 0.2321], ["Ga", 0.6667, 0.8333, 0.2321], ["Ga", 0.5, 0.0, 0.2321], ["Ga", 0.6667, 0.3333, 0.2321], ["Ga", 0.8333, 0.6667, 0.2321], ["Ga", 0.8333, 0.1667, 0.2321], ["N", 0.1667, 0.6667, 0.2464], ["N", 0.3333, 1.0, 0.2464], ["N", 0.1667, 0.1667, 0.2464], ["N", 0.3333, 0.5, 0.2464], ["N", 0.5, 0.8333, 0.2464], ["N", 0.5, 0.3333, 0.2464], ["N", 0.6667, 0.6667, 0.2464], ["N", 0.8333, 1.0, 0.2464], ["N", 0.6667, 0.1667, 0.2464], ["N", 0.8333, 0.5, 0.2464], ["N", 0.0, 0.8333, 0.2464], ["N", 1.0, 0.3333, 0.2464], ["H", 0.3333, 1.0, 0.2692], ["H", 0.1667, 0.1667, 0.2692], ["H", 0.3333, 0.5, 0.2692], ["H", 0.5, 0.8333, 0.2692], ["H", 0.6667, 0.6667, 0.2692], ["H", 0.6667, 0.1667, 0.2692], ["H", 0.8333, 0.5, 0.2692], ["H", 0.0, 0.8333, 0.2692], ["H", 1.0, 0.3333, 0.2692], ["O", 0.1597, 0.5111, 0.9023], ["O", 0.3129, 0.1209, 0.9616], ["Lu", 0.8337, 0.0218, 0.9316], ["Lu", 0.1964, 0.1838, 0.7031], ["O", 0.2151, 0.5632, 0.7774], ["O", 0.629, 0.3827, 0.8318], ["Lu", 0.1373, 0.9821, 0.8126], ["Si", 0.4117, 0.2898, 0.7684], ["Lu", 0.2357, 0.7354, 0.8102], ["Lu", 0.6548, 0.1271, 0.6972], ["Lu", 0.6998, 0.1282, 0.8712], ["O", 0.9548, 0.6395, 0.9125], ["Lu", 0.3739, 0.5344, 0.7575], ["O", 0.6099, 0.4369, 0.7109], ["O", 0.3172, 0.7786, 0.7169], ["O", 0.7544, 0.7452, 0.8429], ["O", 0.4714, 0.0101, 0.9585], ["O", 0.2973, 0.1421, 0.8526], ["O", 0.8287, 0.6992, 0.9587], ["O", 0.7573, 0.9777, 0.8551], ["O", 0.4743, 0.4991, 0.8484], ["Lu", 0.4908, 0.8351, 0.9316], ["O", 0.3786, 0.2139, 0.6725], ["O", 0.8237, 0.3059, 0.7209], ["Lu", 0.5591, 0.8706, 0.8217], ["Lu", 0.3603, 0.5581, 0.8741], ["Lu", 0.9379, 0.1376, 0.8226], ["O", 0.4593, 0.1525, 0.9134], ["O", 0.1155, 0.2978, 0.8502], ["O", 0.5134, 0.693, 0.9039], ["O", 0.3392, 0.6558, 0.6675], ["O", 0.7666, 0.0407, 0.7905], ["O", 0.2098, 0.3247, 0.9608], ["Lu", 0.0156, 0.8291, 0.7467], ["Lu", 0.0011, 0.8486, 0.9318], ["Lu", 0.3131, 0.9372, 0.6934], ["O", 0.5298, 0.4831, 0.6634], ["O", 0.4933, 0.9929, 0.6659], ["O", 0.8071, 0.3458, 0.9016], ["Lu", 0.6568, 0.6569, 0.6955], ["Si", 0.5373, 0.3535, 0.68], ["Lu", 0.1511, 0.1694, 0.8807], ["O", 0.196, 0.0082, 0.911], ["O", 0.6183, 0.3426, 0.961], ["O", 0.7275, 0.0127, 0.7276], ["O", 0.175, 0.8535, 0.9579], ["O", 0.8393, 0.1612, 0.6684], ["O", 0.4763, 0.0753, 0.7215], ["Si", 0.8298, 0.5074, 0.8941], ["Si", 0.069, 0.4395, 0.79], ["O", 0.9555, 0.9313, 0.7811], ["O", 0.8429, 0.2569, 0.8377], ["Lu", 0.8593, 0.993, 0.693], ["O", 0.8386, 0.6508, 0.6669], ["O", 0.8436, 0.1913, 0.959], ["O", 0.1789, 0.8493, 0.8399], ["O", 0.1644, 0.3198, 0.6686], ["Si", 0.9735, 0.6469, 0.6815], ["Si", 0.3374, 0.6548, 0.7034], ["O", 0.5513, 0.2761, 0.7636], ["Lu", 0.3989, 0.319, 0.9409], ["O", 0.9179, 0.405, 0.7746], ["O", 0.8955, 0.5271, 0.8608], ["O", 0.0539, 0.2861, 0.787], ["Si", 0.833, 0.8824, 0.8622], ["Lu", 0.8741, 0.1941, 0.754], ["Lu", 0.3845, 0.0159, 0.7636], ["O", 0.9501, 0.635, 0.7173], ["O", 0.9852, 0.5127, 0.6678], ["O", 0.1674, 0.8503, 0.779], ["Lu", 0.4891, 0.3373, 0.8663], ["Si", 0.3262, 0.0103, 0.9361], ["O", 0.3028, 0.141, 0.7845], ["O", 0.6637, 0.8411, 0.957], ["O", 0.9835, 0.0014, 0.9581], ["O", 0.8203, 0.8126, 0.7235], ["Lu", 0.6593, 0.2074, 0.9379], ["O", 0.2164, 0.5052, 0.7173], ["O", 0.3376, 0.3162, 0.7387], ["O", 0.696, 0.8256, 0.6668], ["O", 0.8467, 0.8643, 0.899], ["O", 0.1818, 0.99, 0.7219], ["O", 0.3238, 0.6848, 0.9589], ["O", 0.0641, 0.5091, 0.8221], ["O", 0.4319, 0.8933, 0.7912], ["Lu", 0.0593, 0.3465, 0.938], ["O", 0.4815, 0.6594, 0.7176], ["O", 0.0119, 0.1852, 0.7203], ["O", 0.0388, 0.0211, 0.6691], ["O", 0.9789, 0.1934, 0.9032], ["O", 0.993, 0.994, 0.8493], ["Lu", 0.013, 0.4031, 0.8665], ["O", 0.6584, 0.0311, 0.9132], ["Lu", 0.1531, 0.6651, 0.9316], ["Lu", 0.3258, 0.9779, 0.8711], ["Lu", 0.0268, 0.3622, 0.6937], ["O", 0.1171, 0.7842, 0.6681], ["O", 0.6455, 0.3078, 0.6662], ["Lu", 0.825, 0.4425, 0.8173], ["O", 0.3725, 0.7089, 0.8417], ["O", 0.0214, 0.4965, 0.96], ["O", 0.508, 0.5205, 0.9597], ["O", 0.3343, 0.3498, 0.8987], ["O", 0.5155, 0.0157, 0.8506], ["O", 0.5712, 0.7146, 0.7862], ["O", 0.3249, 0.874, 0.9136], ["Lu", 0.6568, 0.6506, 0.9287], ["Lu", 0.7587, 0.4392, 0.7444], ["O", 0.6766, 0.4951, 0.899], ["Lu", 0.745, 0.8724, 0.7631], ["Lu", 0.6241, 0.5731, 0.8133], ["O", 0.444, 0.429, 0.7866], ["O", 0.789, 0.5674, 0.7832]]}, "definitions": "The barrier for holes is the channel's valence edge less the insulator's, and that for electrons is the insulator's conduction edge less the channel's. By our own rule, the glass's valence edge passes over one filled level for every 20 anions, which in oxides usually puts it 0.2 to 0.7 eV under the highest, and with nitrogen can put it further. Its conduction edge passes over up to as many empty levels that are spread over fewer than ten atoms.", "run_times": ["r²SCAN and HSE06 on the channel's crystal (4 atoms): 11 s on 16 vCPUs (Intel Xeon).", "melt, quench and vibrations of the glass with PET-MAD, 6 runs (104 atoms): 1,004 to 2,505 s each on 4 vCPUs (AMD EPYC, Intel Xeon).", "r²SCAN relaxation of the glass in the DFT code, 6 runs (104 atoms): 158 to 762 s each on 16 vCPUs (AMD EPYC, Intel Xeon).", "levels of the glass in the DFT code, once with HSE06 and twice with dielectric-dependent PBE0, 6 runs (104 atoms): 435 to 1,070 s each on 16 vCPUs (AMD EPYC, Intel Xeon).", "melt and quench of the insulator on the channel with PET-MAD, 10 runs (281 atoms): 891 to 1,695 s each on 16 vCPUs (AMD EPYC, Intel Xeon).", "r²SCAN relaxation of the stack in the DFT code, 10 runs (371 atoms): 471 to 1,704 s each on 16 vCPUs (Intel Xeon)."]}